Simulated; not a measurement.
{"formula": "MgMoN2", "space_group": "P6_3/mmc", "property": "elastic stiffness", "method": {"name": "r²SCAN, from the stresses under strains of about 1% with the atoms relaxed, at 0 K", "program": "dft", "known_error": "In our tests of r²SCAN on semiconductors and insulators without moments, the bulk modulus was typically 6% from the measured one (167 crystals), and the shear modulus 4%, mostly too high (57)."}, "notes": ["The constants are the independent ones, in Voigt's notation, with x along a and y in the plane of a and b.", "The first three moduli are a polycrystal's, as Hill's means of Reuss's and Voigt's bounds, and they give the sound speeds and the Debye temperature. The hydrostatic bulk modulus is a single crystal's, in the limit of zero pressure. The minimum conductivity is Cahill's estimate of what vibrations alone would carry in the same solid fully disordered, at high temperature, and isn't the crystal's.", "An elastically stable crystal can still have unstable vibrations."], "structure": {"cell": {"a": 2.909, "c": 10.527}, "sites": [["Mg", "2a", 0, 0, 0], ["Mo", "2c", "1/3", "2/3", 0.25], ["N", "4f", "1/3", "2/3", 0.6275]], "relaxed_in": "r²SCAN", "starting_structure": "a measured one from the Crystallography Open Database"}, "values": {"bulk_modulus_GPa": 264, "shear_modulus_GPa": 202, "young_modulus_GPa": 483, "poisson_ratio": 0.2, "elastically_stable": true, "elastic_constants_GPa": {"C11": 573, "C12": 167, "C13": 87.4, "C33": 554, "C44": 181}, "density_g_per_cm3": 6.38, "hydrostatic_bulk_modulus_GPa": 263, "bulk_modulus_bounds_GPa": [263, 265], "shear_modulus_bounds_GPa": [201, 204], "universal_anisotropy_index": 0.08, "bulk_over_shear_modulus": 1.31, "young_moduli_along_x_y_z_GPa": [518, 518, 533], "linear_compressibilities_along_x_y_z_per_TPa": [1.18, 1.18, 1.43], "longitudinal_sound_speed_km_per_s": 9.15, "transverse_sound_speed_km_per_s": 5.63, "mean_sound_speed_km_per_s": 6.21, "debye_temperature_K": 869, "minimum_lattice_thermal_conductivity_W_per_m_K": 2.5}, "ground_state": {"method": "r²SCAN", "program": "dft", "energy_above_hull_meV_per_atom": 0, "magnetic_order": "none"}, "notes_on_the_results": {"notes": ["The remaining notes are on the crystal's structure and ground state.", "At its size, the gap in r²SCAN is typically 20 to 40% too narrow, by our tests, and can be under half the real one."]}, "run_times": {"this_property": ["r²SCAN relaxation in a fixed cell for the elastic constants, 2 runs (8 atoms, 784 k-points, 3 steps): 11 to 12 s each on 4 vCPUs (AMD EPYC).", "r²SCAN relaxation in a fixed cell for the elastic constants, 2 runs (8 atoms, 784 k-points, 5 steps): 14 to 17 s each on 16 vCPUs (AMD EPYC).", "Together these used 9.8 vCPU-minutes."]}}